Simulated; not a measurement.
{"formula": "ZrP2Se6", "space_group": "R3", "property": "a calculation that gave no result", "of": {"calculation": "a search for hops in a learned potential", "settings": {"ion": "Se", "by": "interstitial"}}, "method": {"name": "a search for hops in a learned potential, for the crystal as relaxed in r²SCAN+rVV10", "program": "UPET 0.3.1, and the DFT code"}, "notes": ["The remaining notes are on the crystal's structure and ground state.", "The gap in r²SCAN+rVV10 is typically 20 to 30% too narrow, by our tests."], "structure": {"cell": {"a": 6.484, "c": 20.136}, "sites": [["Zr", "3a", 0, 0, 0], ["P", "3a", 0, 0, 0.2771], ["P", "3a", 0, 0, 0.387], ["Se", "9b", 0.0028, 0.3598, 0.752], ["Se", "9b", 0.0066, 0.6397, 0.5794]], "relaxed_in": "r²SCAN+rVV10", "starting_structure": "a calculated one from the Alexandria database"}, "ground_state": {"method": "r²SCAN+rVV10", "program": "dft", "energy_above_hull_meV_per_atom": 0, "magnetic_order": "none"}, "notes_on_the_results": {"notes": ["No barrier is given for interstitial Se, since the search in the learned potential failed to reach the saddle of a hop that may decide the barrier, and a second search, in PET-OMat, gave no sound path either. So DFT had no sound path to calculate. The search ran in the learned potential PET-MAD, in a supercell of 72 atoms that repeats every 13.0 Å, with the crystal's lattice held. The interstitial and its saddles were then relaxed again in a cell of 288 atoms (20.1 Å), whose energies are given. The potential has no notion of charge. The interstitial can rest in several forms. Form A is at (0.14, 0.54, 0.35), with 1 Zr at 2.54 Å, 4 P at 3.45 to 3.91 Å, 1 Se at 2.34 Å and 3 more Se at 2.99 to 3.45 Å. Form B, which is 0.02 eV higher, is at (0.13, 0.19, 0.65), with 1 Zr at 2.54 Å, 4 P at 3.45 to 3.92 Å, 1 Se at 2.34 Å and 3 more Se at 2.99 to 3.45 Å. Form C, which is 0.38 eV higher, is a pair of Se atoms 2.27 Å apart that share one Se2 site. Form D, which is 0.51 eV higher, is a pair of Se atoms 2.29 Å apart that share one Se1 site. Energies are counted from the interstitial's lowest form. The interstitial's lowest hops are one from form A to form B, of 0.90 Å in the ac plane, with its saddle at 0.08 eV; one from form C to form C, in which 3 atoms move, but not in step, by 2.07, 1.12 and 1.12 Å, at 0.74 eV; one from form B to form B, of 1.90 Å in the ab plane, at 0.77 eV; one from form A to form A, of 1.90 Å in the ab plane, at 0.77 eV; one from form A to form B, of 2.22 Å in the bc plane, at 0.80 eV. Of 40 candidate hops, 19 were followed to a saddle, and 7 of those proved to be several hops in a row. The search dropped 9 of the 40 beforehand, for lying over about 5 eV halfway or for sliding to another resting place. As the potential relaxes them, without DFT, the hops that it followed to a saddle cross the crystal in the ab plane at 0.90 eV, which is at best an upper limit. That figure doesn't count as a value. Halfway along, and roughly relaxed by the potential in the smaller cell, 2 hops whose saddles weren't reached lie at 0.63 eV and 0.65 eV. The search broke down there, so that is no result. The search was then repeated with PET-OMat as the potential. As the potential relaxes them, without DFT, the hops that it followed to a saddle cross the crystal in the ab plane at 0.72 eV, which is at best an upper limit. That figure doesn't count as a value. Halfway along, and roughly relaxed by the potential in the smaller cell, 2 hops whose saddles weren't reached lie at 0.68 eV and 0.75 eV. The search broke down there, so that is no result. Every barrier, place, length and energy here, but the perfect crystal's, comes from structures that the learned potential relaxed and DFT didn't. Fixed settings of the search for hops, unless a run says otherwise: BFGS relaxes the defect's forms to 0.015 eV/Å or for 150 steps, whichever comes first. Each hop is first relaxed halfway along, in up to 5 of the roomiest ways past the atoms in between. Only hops that may bear on a barrier, and a few more, get a band, by one of those ways. Another way gets one only if its middle lies below that band's top, so a lower way can be missed. A band starts with 5 to 9 images between its ends, and has springs of 1 eV/Å² and the improved tangent. FIRE moves it to 0.3 eV/Å or for 25 steps, and then, with its top image climbing and looser limits for the others, to 0.04 eV/Å or for 80 steps. A band that passes a resting place is split there. A top image that hasn't settled is then moved on its own, by BFGS. A hop is given up if its ends relax to other places, if over 0.12 eV/Å is left on its top image, or if an atom jumps over 2.2 Å between images. In a larger cell BFGS relaxes each form and saddle to 0.01 eV/Å or for 110 steps, with a saddle kept from moving along its unstable mode, or along its band if none is found. It counts as lost there if its fastest atom's distance to one of its 4 nearest neighbours changes by over 0.3 Å. Any band still running 120 minutes into the search is stopped, and so is any relaxation at 180 minutes. Fixed settings of the denser bands in PET-MAD: up to 12 hops that still have no saddle, and may decide the easiest path or the barrier that was asked for, get such bands from two starts, and keep the lower. Those have 7 to 35 images between their ends, whatever number the run has set, and springs of 5 eV/Å². FIRE moves them whole for up to 250 steps, and only then do their top images climb, by BFGS. They are given up 220 minutes into the search, and in this potential the search's other two limits on time are 180 minutes longer than usual. Within one search, any second potential only recalculates the energies, with no atom moved, and its figures aren't given here."]}, "run_times": {"this_calculation": ["The learned potential PET-MAD, relaxations and nudged elastic bands for an interstitial's hops, then single points of the smaller cell in PET-OMat (73 atoms, at least 19 paths, minima and saddles relaxed again with 289 atoms): 3.1 h on 16 vCPUs (AMD EPYC).", "The learned potential PET-OMat, relaxations and nudged elastic bands for an interstitial's hops, then single points of the smaller cell in PET-MAD (73 atoms, at least 10 paths, minima and saddles relaxed again with 289 atoms): 32 min on 16 vCPUs (AMD EPYC).", "Together these used 59 vCPU-hours."]}}